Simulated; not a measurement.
{"material": "amorphous Ge₀.₉Si₀.₁O₂ on Ge", "family": "amorphous insulators on silicon, germanium and other cubic channels", "design": {"channel": "Ge", "host": "Ge", "guest": "Si", "share": 0.1, "nitrogen": 0}, "what": "one cell of amorphous Ge₀.₉Si₀.₁O₂", "formula": "Ge34O76Si4", "method": "Quenched from the melt with the learned potential PET-MAD, which also gave the vibrations, and relaxed with its cell in r²SCAN (our DFT code). The gap with vibrations is from one snapshot, so its difference from the gap at rest is noisy. A gap is at Γ. It passes over one filled level for every 20 anions, and up to as many empty ones that are spread over fewer than ten atoms. The optical permittivity is from r²SCAN in VASP.", "check_against_measurements": {"summary": "This method failed its check, against internal photoemission from one group on 12 channels and photoemission from seven groups on silicon. Between channels, a change in the insulator's conduction edge over the channel's valence edge was 0.68 eV off (root mean square), where 0.5 was allowed and predicting no change gives 0.70. A change of insulator was 0.69 eV off for electrons, against 0.64, and 0.87 for holes, against 0.92. Without silica, both were about twice as far off as predicting no change. Against internal photoemission, the conduction edges of insulators other than silica lay 0.5 eV too low on silicon, on average, and 0.5 eV too high on germanium. Barriers for holes were 0.7 eV too high on average, and Al₂O₃'s and HfO₂'s on silicon 0.9 to 2.3 eV too high. Nine of the alloy channels weren't compared, SiGe among them. The channel's gap, which the barrier for electrons subtracts, is unchecked, as are the density, the permittivity and the bonds.", "properties": {}}, "caveats": ["By our own rule, a cell is partly crystallised if its cations' strongest Bragg peak is over half a perfect crystal's. Glassy ones have 0.15 to 0.4 of it, and some lie between.", "The hybrid's gaps of these glasses can miss those of real films by about 2 eV either way. Silica's is 9.9 eV against a measured 8.9 (Afanas'ev and Stesmans, 2000)."], "quench_ps": 14.7, "partly_crystallised": false, "density_g_cm3": 3.359, "optical_permittivity_zz": 2.445, "gap_ev": {"r2scan": 3.839, "hse06": 5.043, "dielectric_dependent_pbe0": 7.516, "dielectric_dependent_pbe0_with_vibrations": 7.36}, "cations": {"Ge": {"anions_around": 4.029, "median_bond_angstrom": 1.749}, "Si": {"anions_around": 4.0, "median_bond_angstrom": 1.625}}, "largest_force_left_ev_angstrom": 0.027, "structure_from_learned_potential": {"lattice_angstrom": [[12.339, 0.0, 0.0], [0.0, 12.339, 0.0], [0.0, 0.0, 12.339]], "sites_fractional": [["O", 0.3128, 0.9255, 0.1735], ["O", 0.2614, 0.4552, 0.8893], ["O", 0.618, 0.1698, 0.2709], ["O", 0.3674, 0.952, 0.5743], ["Ge", 0.307, 0.0617, 0.1367], ["Ge", 0.3739, 0.068, 0.4925], ["Ge", 0.7555, 0.2226, 0.6095], ["Ge", 0.5659, 0.4769, 0.0737], ["O", 0.6221, 0.0172, 0.6719], ["O", 0.2013, 0.563, 0.6432], ["O", 0.9768, 0.5603, 0.4979], ["Ge", 0.8101, 0.5258, 0.9956], ["O", 0.7974, 0.9152, 0.548], ["O", 0.0264, 0.2817, 0.1618], ["O", 0.1186, 0.7629, 0.9976], ["Si", 0.0468, 0.8612, 0.0517], ["Ge", 0.2548, 0.5024, 0.526], ["O", 0.2435, 0.3323, 0.0925], ["O", 0.1834, 0.553, 0.4148], ["Ge", 0.6325, 0.966, 0.9854], ["O", 0.2067, 0.3004, 0.3193], ["Ge", 0.3352, 0.9003, 0.3136], ["O", 0.4256, 0.1348, 0.1536], ["Ge", 0.4123, 0.9402, 0.8533], ["O", 0.7988, 0.6536, 0.0557], ["O", 0.986, 0.1552, 0.7112], ["Ge", 0.1636, 0.263, 0.1894], ["O", 0.792, 0.2846, 0.1552], ["O", 0.7035, 0.3465, 0.3568], ["O", 0.7307, 0.5446, 0.2497], ["O", 0.9193, 0.8432, 0.0426], ["O", 0.5746, 0.1623, 0.8316], ["O", 0.5749, 0.5253, 0.5914], ["Ge", 0.8517, 0.6221, 0.5222], ["O", 0.5416, 0.5362, 0.3718], ["O", 0.845, 0.7282, 0.4309], ["O", 0.2051, 0.8706, 0.3673], ["O", 0.4583, 0.846, 0.7631], ["O", 0.1051, 0.7318, 0.5559], ["Ge", 0.5537, 0.0809, 0.1843], ["Ge", 0.1002, 0.2043, 0.7843], ["Ge", 0.4388, 0.1927, 0.8087], ["O", 0.6918, 0.8506, 0.0391], ["O", 0.3836, 0.0619, 0.789], ["O", 0.9127, 0.427, 0.2966], ["O", 0.0735, 0.9703, 0.9803], ["O", 0.8399, 0.5429, 0.8568], ["O", 0.5745, 0.9369, 0.4718], ["Ge", 0.2125, 0.7489, 0.8945], ["O", 0.6343, 0.0801, 0.0668], ["Ge", 0.189, 0.012, 0.9152], ["Ge", 0.3737, 0.5432, 0.8897], ["O", 0.5451, 0.948, 0.2264], ["O", 0.4606, 0.478, 0.9789], ["O", 0.052, 0.7091, 0.3255], ["O", 0.492, 0.9375, 0.9676], ["O", 0.4258, 0.5701, 0.7609], ["Ge", 0.6698, 0.2935, 0.2296], ["Ge", 0.2549, 0.3271, 0.951], ["O", 0.6838, 0.4636, 0.9971], ["Si", 0.6673, 0.0846, 0.7763], ["Ge", 0.7855, 0.4616, 0.3516], ["O", 0.2558, 0.1454, 0.5123], ["Ge", 0.8369, 0.8696, 0.4175], ["O", 0.3005, 0.7551, 0.6355], ["O", 0.3837, 0.555, 0.5128], ["O", 0.1065, 0.3147, 0.6912], ["Ge", 0.0753, 0.8486, 0.3131], ["O", 0.1444, 0.7219, 0.7747], ["O", 0.5187, 0.7352, 0.5982], ["O", 0.1888, 0.1232, 0.1848], ["Ge", 0.9992, 0.2581, 0.6092], ["Ge", 0.7801, 0.6496, 0.7833], ["O", 0.4782, 0.3674, 0.4812], ["O", 0.3662, 0.0343, 0.3561], ["Ge", 0.6066, 0.6122, 0.273], ["O", 0.1665, 0.0775, 0.7945], ["O", 0.6358, 0.7404, 0.3141], ["O", 0.6386, 0.6384, 0.7825], ["O", 0.079, 0.8803, 0.1757], ["Ge", 0.5072, 0.2706, 0.5778], ["Ge", 0.0791, 0.6423, 0.4458], ["Si", 0.188, 0.6943, 0.6515], ["Ge", 0.8047, 0.7798, 0.9934], ["Ge", 0.1942, 0.2599, 0.4547], ["Ge", 0.588, 0.8721, 0.3408], ["O", 0.2698, 0.8892, 0.8802], ["O", 0.4906, 0.1439, 0.5176], ["O", 0.7675, 0.1588, 0.7367], ["O", 0.44, 0.8179, 0.3553], ["Ge", 0.9109, 0.3621, 0.1691], ["O", 0.2538, 0.3633, 0.5301], ["O", 0.9678, 0.9154, 0.3778], ["Ge", 0.6818, 0.9985, 0.5422], ["O", 0.767, 0.5179, 0.479], ["O", 0.7361, 0.1266, 0.5068], ["O", 0.7033, 0.9976, 0.8677], ["O", 0.9132, 0.4511, 0.0573], ["O", 0.812, 0.7697, 0.8521], ["Ge", 0.4177, 0.8313, 0.626], ["O", 0.8345, 0.6598, 0.6554], ["O", 0.3212, 0.6703, 0.9335], ["O", 0.0547, 0.2428, 0.48], ["O", 0.4224, 0.2731, 0.6934], ["Si", 0.4984, 0.4974, 0.487], ["O", 0.3747, 0.259, 0.9146], ["O", 0.5661, 0.362, 0.1581], ["Ge", 0.5364, 0.6219, 0.6864], ["O", 0.5417, 0.5958, 0.1477], ["O", 0.6381, 0.2992, 0.6217], ["O", 0.8678, 0.3064, 0.5867], ["O", 0.1337, 0.2602, 0.911], ["O", 0.735, 0.9183, 0.3334], ["O", 0.289, 0.068, 0.9944]]}, "structure_after_r2scan": {"lattice_angstrom": [[12.56, 0.151, -0.06], [0.151, 12.503, 0.304], [-0.06, 0.304, 11.965]], "sites_fractional": [["O", 0.3133, 0.922, 0.1951], ["O", 0.2707, 0.4515, 0.8872], ["O", 0.6195, 0.1693, 0.268], ["O", 0.3678, 0.9604, 0.5901], ["Ge", 0.3056, 0.0569, 0.1464], ["Ge", 0.3641, 0.0757, 0.505], ["Ge", 0.7517, 0.2174, 0.6011], ["Ge", 0.5728, 0.4886, 0.0746], ["O", 0.6298, 0.0134, 0.6863], ["O", 0.2037, 0.5672, 0.6416], ["O", 0.9713, 0.5632, 0.4955], ["Ge", 0.8213, 0.5341, 0.0017], ["O", 0.8047, 0.912, 0.5549], ["O", 0.0275, 0.2782, 0.1765], ["O", 0.133, 0.7719, 0.9982], ["Si", 0.0533, 0.8704, 0.0327], ["Ge", 0.25, 0.5075, 0.5216], ["O", 0.2436, 0.3291, 0.0936], ["O", 0.1734, 0.5596, 0.4079], ["Ge", 0.6351, 0.9522, 0.9899], ["O", 0.2146, 0.2954, 0.3209], ["Ge", 0.3131, 0.9079, 0.3431], ["O", 0.4181, 0.1342, 0.1639], ["Ge", 0.431, 0.9207, 0.824], ["O", 0.8335, 0.6585, 0.0611], ["O", 0.9931, 0.1523, 0.7154], ["Ge", 0.1651, 0.2588, 0.1919], ["O", 0.7963, 0.282, 0.1637], ["O", 0.7019, 0.3467, 0.3628], ["O", 0.7325, 0.5587, 0.2585], ["O", 0.9309, 0.8529, 0.0016], ["O", 0.5806, 0.1597, 0.8375], ["O", 0.559, 0.5084, 0.5948], ["Ge", 0.8474, 0.6217, 0.5218], ["O", 0.5439, 0.5326, 0.3687], ["O", 0.8346, 0.7303, 0.425], ["O", 0.1805, 0.8819, 0.3768], ["O", 0.4605, 0.8276, 0.731], ["O", 0.0937, 0.7308, 0.5528], ["Ge", 0.5457, 0.0823, 0.1916], ["Ge", 0.1058, 0.2081, 0.7827], ["Ge", 0.4447, 0.1841, 0.8133], ["O", 0.7088, 0.8472, 0.0564], ["O", 0.3979, 0.0548, 0.7931], ["O", 0.9058, 0.4236, 0.306], ["O", 0.0909, 0.9751, 0.9569], ["O", 0.8437, 0.5509, 0.8572], ["O", 0.5893, 0.9252, 0.4833], ["Ge", 0.2224, 0.7529, 0.8911], ["O", 0.6157, 0.0627, 0.0696], ["Ge", 0.2132, 0.0106, 0.9028], ["Ge", 0.3747, 0.5427, 0.8892], ["O", 0.5312, 0.955, 0.2557], ["O", 0.469, 0.4802, 0.9787], ["O", 0.0407, 0.7189, 0.3168], ["O", 0.5118, 0.9058, 0.9435], ["O", 0.4186, 0.5754, 0.7555], ["Ge", 0.6735, 0.2929, 0.2332], ["Ge", 0.2614, 0.3224, 0.9493], ["O", 0.6923, 0.487, 0.0036], ["Si", 0.6754, 0.0853, 0.7869], ["Ge", 0.7807, 0.4606, 0.3589], ["O", 0.2554, 0.1586, 0.5356], ["Ge", 0.8426, 0.8696, 0.4227], ["O", 0.2928, 0.7581, 0.6134], ["O", 0.3758, 0.5531, 0.4936], ["O", 0.0903, 0.322, 0.6871], ["Ge", 0.0644, 0.8562, 0.3049], ["O", 0.152, 0.7256, 0.7714], ["O", 0.5129, 0.7192, 0.5746], ["O", 0.1865, 0.1206, 0.1833], ["Ge", 0.9928, 0.2559, 0.606], ["Ge", 0.7689, 0.6507, 0.7813], ["O", 0.4675, 0.3647, 0.4727], ["O", 0.3392, 0.0431, 0.3672], ["Ge", 0.6059, 0.6193, 0.2756], ["O", 0.1924, 0.0945, 0.7851], ["O", 0.5997, 0.7459, 0.3239], ["O", 0.6336, 0.6255, 0.775], ["O", 0.0666, 0.8933, 0.1634], ["Ge", 0.5041, 0.2653, 0.5714], ["Ge", 0.0702, 0.6462, 0.4414], ["Si", 0.1877, 0.6972, 0.6444], ["Ge", 0.8147, 0.7826, 0.9901], ["Ge", 0.1919, 0.267, 0.4625], ["Ge", 0.6134, 0.8795, 0.3475], ["O", 0.2856, 0.886, 0.8671], ["O", 0.4856, 0.1423, 0.5118], ["O", 0.7699, 0.1574, 0.7363], ["O", 0.4009, 0.8253, 0.4213], ["Ge", 0.9123, 0.3571, 0.1795], ["O", 0.245, 0.3705, 0.5348], ["O", 0.9622, 0.9213, 0.3757], ["Ge", 0.6877, 0.9926, 0.5562], ["O", 0.7657, 0.5168, 0.4883], ["O", 0.7337, 0.1177, 0.5048], ["O", 0.7186, 0.0022, 0.8851], ["O", 0.9171, 0.4467, 0.0623], ["O", 0.7819, 0.7709, 0.849], ["Ge", 0.4108, 0.8224, 0.5781], ["O", 0.8277, 0.6692, 0.6522], ["O", 0.3221, 0.6643, 0.9385], ["O", 0.0544, 0.2449, 0.4766], ["O", 0.4263, 0.2669, 0.6928], ["Si", 0.4893, 0.4917, 0.4825], ["O", 0.3782, 0.2494, 0.9179], ["O", 0.5749, 0.3699, 0.1592], ["Ge", 0.5298, 0.6166, 0.6779], ["O", 0.547, 0.6071, 0.1439], ["O", 0.6348, 0.2918, 0.6089], ["O", 0.8618, 0.2966, 0.5719], ["O", 0.1412, 0.2622, 0.91], ["O", 0.7459, 0.9161, 0.3238], ["O", 0.3009, 0.0543, 0.0002]]}, "run_times": ["r²SCAN and HSE06 on the channel's crystal in our DFT code (8 atoms): 44 s on 16 vCPUs (Intel Xeon).", "melt, quench and vibrations of the glass with PET-MAD, 6 runs (114 atoms): 1,705 to 5,040 s each on 4 vCPUs (AMD EPYC, Intel Xeon).", "r²SCAN relaxation of the glass in our DFT code, 6 runs (114 atoms): 172 to 354 s each on 16 vCPUs (AMD EPYC, Intel Xeon).", "levels of the glass in our DFT code, once with HSE06 and twice with dielectric-dependent PBE0, 6 runs (114 atoms): 438 to 730 s each on 16 vCPUs (AMD EPYC, Intel Xeon).", "melt and quench of the insulator on the channel with PET-MAD, 10 runs (245 atoms): 631 to 1,643 s each on 16 vCPUs (AMD EPYC, Intel Xeon).", "r²SCAN relaxation of the stack in our DFT code, 10 runs (245 atoms): 333 to 1,395 s each on 16 vCPUs (AMD EPYC, Intel Xeon)."]}